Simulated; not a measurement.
{"formula": "K3Y2BiS6", "space_group": "C2/m", "property": "orbital make-up of the electronic states", "method": {"name": "r²SCAN+rVV10, with Löwdin's projections of the states", "program": "our DFT code", "known_error": "In our tests on 61 crystals, our DFT code and VASP agreed within 0.05 eV on a centre and 1 point on a share nine times in ten, but another choice of orbitals often changes a share by 10 to 60% of itself, and typically moves a centre by 0.1 eV, or by 0.3 for an early metal's d and 0.7 for a metal's p."}, "notes": ["Our DFT code projects the states on free atoms' orbitals, made orthogonal by Löwdin's method, and our own script averages over energy, so counts and shares are approximate.", "A shell's centre is the mean energy of the middle 80% of its filled states, over all its element's atoms, and its marks are the means around their 10% and 90% points. Its count includes its share of the bonds, so a formally empty shell has one too.", "Energies are from the valence-band top, and states are counted down to −17 eV. A shell may have gaps between its marks, so its centre is a mean and needn't be a level. Weight in a distant band can pull a mark far out, and the centre too.", "The shares of the highest filled and the lowest empty state are means over any states that are degenerate with them. Those within 0.3 eV can differ, since a flatter band nearby can outweigh that state.", "The rest of the states lies in shells that aren't named, such as most elements' outer s, or in no orbital, as between the atoms. Most metals' empty p shells aren't projected on, so their neighbours' counts and shares take in part of that weight.", "The d shell of Y is wide enough to take in part of the neighbours' states, so its weight in the filled states can be too high.", "These states are calculated without spin–orbit coupling, which would split Bi 6p.", "The remaining notes are on the crystal's structure and ground state.", "Without spin–orbit coupling, the gap in r²SCAN+rVV10 of a compound of Pb, Bi or Po can be far wider than the real one, as it is in PbTe and Bi₂Te₃.", "With spin–orbit coupling a gap in r²SCAN+rVV10 is usually too narrow, so it needn't be nearer the real one than the gap without."], "values": {"filled_shells": {"K 3p": {"electrons_per_atom": 6.0, "centre_eV": -12.86, "lower_mark_eV": -13.1, "upper_mark_eV": -12.5}, "Y 4d": {"electrons_per_atom": 1.7, "centre_eV": null, "lower_mark_eV": null, "upper_mark_eV": -1.0}, "Bi 6s": {"electrons_per_atom": 2.0, "centre_eV": -9.3, "lower_mark_eV": -12.6, "upper_mark_eV": -1.9}, "Bi 6p": {"electrons_per_atom": 2.1, "centre_eV": null, "lower_mark_eV": null, "upper_mark_eV": -2.2}, "S 3p": {"electrons_per_atom": 4.9, "centre_eV": -1.55, "lower_mark_eV": -3.0, "upper_mark_eV": -0.5}}, "shares_within_0.3_eV_of_the_valence_band_top_percent": {"S 3p": 78, "Bi 6s": 12, "Y 4d": 7, "the rest": 2}, "shares_within_0.3_eV_of_the_conduction_band_bottom_percent": {"Y 4d": 67, "S 3p": 8, "Bi 6p": 2, "the rest": 23}, "shares_of_the_highest_filled_state_percent": {"S 3p": 83, "Bi 6s": 10, "Y 4d": 5, "the rest": 2}, "shares_of_the_lowest_empty_state_percent": {"Y 4d": 66, "S 3p": 8, "the rest": 26}}, "structure": {"cell": {"a": 7.032, "b": 12.176, "c": 7.635, "beta": 107.88}, "sites": [["K", "2a", 0, 0, 0], ["K", "4g", 0, 0.336, 0], ["Y", "4h", 0, 0.1669, 0.5], ["Bi", "2d", 0, 0.5, 0.5], ["S", "4i", 0.2278, 0, 0.7065], ["S", "8j", 0.2397, 0.3295, 0.7073]], "relaxed_in": "r²SCAN+rVV10", "starting_structure": "a calculated one from the Alexandria database"}, "ground_state": {"method": "r²SCAN+rVV10", "program": "our DFT code", "energy_above_hull_meV_per_atom": 0, "magnetic_order": "none"}, "notes_on_the_results": {"notes": ["Part of Y 4d lies far down, among the s bands, which pull its lower mark down to −11.3 eV, and can pull its centre too, which comes out at −3.00 eV, so neither is given as a value.", "Part of Bi 6p lies far down, among the s bands, which pull its lower mark down to −11.3 eV, and can pull its centre too, which comes out at −3.87 eV, so neither is given as a value.", "The highest energy at which K 3p holds most of the states is −12.66 eV, with no empty range between that and the next filled states."]}, "run_times": {"this_property": ["Our DFT code, r²SCAN+rVV10 single point with density of states (12 atoms, 100 k-points, 800-point k-mesh for the density of states): 79 s on 16 vCPUs (Intel Xeon)."]}}